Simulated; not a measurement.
{"material": "TiC on c-BN(001)", "family": "contacts to nitride semiconductors", "design": {"semiconductor": "c-BN", "face": "(001)", "contact": "TiC"}, "name": "TiC on c-BN(001)", "semiconductor": "c-BN", "semiconductor_face": "(001)", "contact": "TiC", "contact_structure": "rock salt", "contact_space_group": "Fm-3m", "spin": "none, so any magnetic order is left out", "terminating_element": null, "segregated_element": null, "method": "Periodic cells of alternating semiconductor and contact, each with two interfaces and its own orientation of the contact, which takes the strain. The learned potential PET-MAD chose each cell's endings and arrangement. Our DFT code then relaxed all but the semiconductor's middle in r²SCAN (PAW, 480 eV). A barrier joins r²SCAN's Fermi level to the bulk's HSE06 band edges through the electrostatic potential in that middle, with spin–orbit coupling in the valence edge. It and the interface energy are means of the cell's two interfaces. The interface energy is against the bulk semiconductor and the strained contact, whose strain energy is the learned potential's, at the chemical potentials given, which are in the middle of any range that is left free, and against the pure element for any added atoms. That with no reservoir has each cell at the potentials that favour it least, of those that the two crystals allow. A relaxation has settled once its forces are under 0.12 eV/Å and the next step promises under 0.03 eV, or once they are under 0.35 eV/Å and two steps have gained under 0.03 eV.", "check_against_measurements": {"summary": "This method failed its comparison with measurements on such contacts. Against published electron barriers of 13 contacts on GaN and AlN, it was 1.16 eV off (root mean square), though studies of n-type and p-type layers differ by more than that among themselves. Within one study, the difference between two contacts was 1.00 eV off, which is worse than the 0.42 eV of predicting none. AlGaN₂, BN, most compounds and interface energies are unchecked. That comparison came before the search was made to favour stoichiometric faces, and a rerun of most of its cases was still worse than predicting none. The calculated gaps of GaN and AlN are 3.15 and 5.61 eV, against a measured 3.43 (Liu et al., MRS Proceedings) and 6.02 (Physical Review B 82, 075208, 2010). So these values are this method's, and aren't known to be a real contact's.", "properties": {}}, "notes": ["with one cell, the barrier is that of the arrangement found, and another search could give a different one", "every interface is clean and at 0 K; the search lets the outer 3 to 4 Å of each crystal mix, which for a reactive metal can take up most or all of the contact, as that may be only 11 Å thick", "the search is short and can miss the lowest arrangement, and the barriers have no image lowering or band bending", "the k-mesh is shifted to leave out the zone's centre, so states at a band's very edge aren't sampled; a negative barrier means that the Fermi level lies in the band, and its size is rough", "VASP supplied the band edges' small steps from the k-mesh to the true extrema, and the spin–orbit shift", "in choosing the cells, any more or less N than a stoichiometric face has was priced at whichever end of the semiconductor's range of chemical potentials favours it least"], "electron_barrier_eV": 2.02, "hole_barrier_eV": 3.76, "hse06_band_gap_eV": 5.78, "interface_energy_J_per_m2": 2.26, "interface_energy_with_no_reservoir_J_per_m2": 3.66, "values_are": "means over the cells", "cells_without_a_result": 0, "barrier_standard_error_eV": 0.85, "barrier_standard_error_is": "from the difference between a cell's two interfaces", "chemical_potentials_against_the_elements_eV": {"B": -1.32, "N": -1.32, "Ti": -1.04, "C": -1.04}, "cells": [{"contact_face": "(111)", "contact_strains_percent": [0.2, -3.6], "area_angstrom2": 39.2, "formula": "C26B54N56Ti30", "electron_barrier_eV": 2.02, "hole_barrier_eV": 3.76, "interface_energy_J_per_m2": 2.26, "rough_electron_barriers_at_the_semiconductors_upper_and_lower_faces_from_the_field_in_its_middle_eV": [1.17, 2.87], "k_mesh": [6, 4, 1], "largest_force_eV_per_angstrom": 0.332, "relaxation_settled": true, "thickest_mixed_layer_angstrom": 0.0, "contact_atoms": 56, "contact_atoms_over_3.6_angstrom_from_the_semiconductors": 35, "structure_from_the_learned_potential": {"lattice_angstrom": [[-5.11, 0.0, 0.0], [-2.555, -7.665, 0.0], [1.23, 0.242, 31.802]], "species": ["Ti", "Ti", "Ti", "Ti", "Ti", "C", "C", "C", "C", "C", "Ti", "Ti", "Ti", "Ti", "Ti", "N", "C", "N", "N", "B", "B", "B", "B", "B", "B", "N", "N", "N", "N", "N", "N", "B", "B", "B", "B", "B", "B", "N", "N", "N", "N", "N", "N", "B", "B", "B", "B", "B", "B", "N", "N", "N", "N", "N", "N", "B", "B", "B", "B", "B", "B", "N", "N", "N", "N", "N", "N", "B", "B", "B", "B", "B", "B", "N", "N", "N", "N", "N", "N", "B", "B", "B", "B", "B", "B", "N", "N", "N", "N", "N", "N", "B", "B", "B", "B", "B", "B", "N", "N", "N", "N", "N", "N", "B", "B", "B", "B", "B", "B", "N", "N", "N", "N", "N", "N", "B", "B", "B", "B", "B", "B", "N", "N", "N", "N", "N", "Ti", "Ti", "Ti", "Ti", "Ti", "C", "C", "C", "C", "C", "Ti", "Ti", "Ti", "Ti", "Ti", "C", "C", "C", "C", "C", "Ti", "Ti", "Ti", "Ti", "Ti", "C", "C", "C", "C", "C", "Ti", "Ti", "Ti", "Ti", "Ti", "C", "C", "C", "C", "C"], "cartesian_positions_angstrom": [[-3.741, -7.657, -12.114], [-3.753, -1.534, -12.07], [-6.312, -6.111, -12.064], [-3.747, -4.584, -12.058], [-1.188, -3.063, -12.055], [-7.17, -7.652, -10.819], [-2.048, -1.552, -10.75], [-4.609, -6.092, -10.73], [-4.589, -3.053, -10.697], [-2.033, -4.6, -10.692], [-5.413, -7.662, -9.715], [-5.488, -1.462, -9.594], [-2.963, -6.18, -9.586], [-2.838, -3.14, -9.572], [-5.401, -4.499, -9.53], [-3.848, -7.665, -8.214], [-1.271, -2.819, -8.209], [-3.798, -4.879, -8.142], [-3.904, -0.038, -8.11], [-2.581, -0.004, -7.305], [-0.042, -0.012, -7.295], [-4.957, -5.048, -7.176], [-2.742, -5.061, -7.135], [-2.325, -2.602, -7.108], [-5.341, -2.592, -7.11], [-5.12, -6.364, -6.377], [-2.562, -1.292, -6.358], [-2.573, -6.371, -6.353], [-5.13, -1.299, -6.334], [-5.091, -3.824, -6.272], [-2.547, -3.837, -6.267], [-6.395, -6.376, -5.443], [-3.84, -1.283, -5.433], [-3.849, -6.383, -5.421], [-1.287, -1.272, -5.404], [-6.38, -3.847, -5.351], [-3.827, -3.82, -5.351], [-6.402, -7.663, -4.549], [-3.841, -7.66, -4.531], [-3.844, -5.116, -4.504], [-3.832, -2.54, -4.5], [-6.395, -5.124, -4.501], [-1.29, -2.548, -4.498], [-5.116, -5.117, -3.593], [-5.115, -2.549, -3.596], [-2.566, -5.117, -3.593], [-2.561, -2.55, -3.585], [-2.57, 0.003, -3.62], [-0.005, 0.003, -3.613], [-5.11, -3.832, -2.71], [-5.11, -1.278, -2.71], [-2.555, -3.832, -2.71], [-2.555, -1.278, -2.71], [-5.11, -6.387, -2.71], [-2.555, -6.387, -2.71], [-3.832, -6.387, -1.807], [-3.832, -3.832, -1.807], [-6.387, -6.387, -1.807], [-1.278, -3.832, -1.807], [-1.278, -1.278, -1.807], [-3.832, -1.278, -1.807], [-3.832, -5.11, -0.903], [-3.832, -2.555, -0.903], [-6.387, -5.11, -0.903], [-1.278, -2.555, -0.903], [-1.278, 0.0, -0.903], [-3.832, 0.0, -0.903], [0.0, 0.0, 0.0], [-2.555, -5.11, 0.0], [-2.555, 0.0, 0.0], [-5.11, -5.11, 0.0], [-5.11, -2.555, 0.0], [-2.555, -2.555, 0.0], [-2.555, -6.387, 0.903], [-2.555, -3.832, 0.903], [-5.11, -6.387, 0.903], [-5.11, -3.832, 0.903], [-5.11, -1.278, 0.903], [-2.555, -1.278, 0.903], [-3.832, -1.278, 1.807], [-6.387, -6.387, 1.807], [-1.278, -1.278, 1.807], [-3.832, -6.387, 1.807], [-3.832, -3.832, 1.807], [-1.278, -3.832, 1.807], [-3.832, 0.0, 2.71], [-6.387, -5.11, 2.71], [-1.278, 0.0, 2.71], [-3.832, -5.11, 2.71], [-3.832, -2.555, 2.71], [-1.278, -2.555, 2.71], [-2.554, -2.55, 3.595], [-2.554, -0.007, 3.596], [-5.109, -2.545, 3.595], [0.0, -0.004, 3.594], [-2.554, -5.107, 3.599], [-5.111, -5.105, 3.6], [-2.551, -6.39, 4.512], [-5.11, -3.824, 4.513], [-5.104, -6.392, 4.514], [-2.548, -1.28, 4.514], [-2.556, -3.826, 4.518], [-5.102, -1.274, 4.516], [-6.388, -6.411, 5.38], [-3.838, -3.807, 5.383], [-3.822, -6.406, 5.382], [-6.382, -3.81, 5.382], [-3.819, -1.278, 5.397], [-1.273, -1.278, 5.395], [-3.833, -5.101, 6.323], [-6.386, -5.117, 6.323], [-3.818, -0.004, 6.33], [-3.814, -2.551, 6.334], [-1.266, -2.554, 6.335], [-1.268, -0.001, 6.328], [-5.106, -5.372, 7.106], [-2.552, -4.849, 7.108], [-5.095, -2.608, 7.13], [-2.543, -7.599, 7.126], [-2.532, -2.525, 7.316], [-2.534, -0.027, 7.311], [-5.065, -6.275, 8.185], [-2.511, -3.951, 8.188], [-2.511, -1.276, 8.212], [-5.099, -2.823, 8.493], [-2.543, -7.394, 8.492], [-0.876, -1.274, 9.658], [-3.478, -5.964, 9.676], [-6.034, -4.248, 9.679], [-3.471, -2.798, 9.696], [-6.026, -7.416, 9.697], [-6.84, -5.866, 10.805], [-4.285, -4.352, 10.806], [-4.277, -7.408, 10.852], [-1.722, -2.809, 10.853], [-4.277, -1.276, 10.868], [-5.133, -5.864, 12.154], [-2.578, -4.353, 12.154], [-2.568, -1.276, 12.169], [-2.567, -7.41, 12.175], [-5.121, -2.808, 12.176], [-3.416, -5.875, 13.405], [-5.97, -4.346, 13.406], [-3.41, -2.815, 13.411], [-0.855, -1.278, 13.412], [-5.966, -7.407, 13.41], [-4.256, -1.278, 14.685], [-4.257, -7.408, 14.68], [-6.812, -5.876, 14.681], [-4.257, -4.344, 14.683], [-1.701, -2.813, 14.684], [-2.546, -7.412, 15.947], [-5.102, -5.878, 15.949], [-2.546, -4.346, 15.95], [-5.1, -2.814, 15.951], [-2.546, -1.281, 15.95], [-3.387, -2.814, 17.217], [-0.836, -1.281, 17.212], [-5.943, -7.411, 17.207], [-3.392, -5.877, 17.212], [-5.943, -4.344, 17.217], [-4.238, -1.286, 18.487], [-4.24, -7.413, 18.481], [-6.793, -5.875, 18.489], [-4.23, -4.345, 18.5], [-1.674, -2.819, 18.498]]}, "structure_relaxed_in_r2scan": {"lattice_angstrom": [[-5.11, 0.0, 0.0], [-2.555, -7.665, 0.0], [1.212, 0.221, 31.692]], "species": ["Ti", "Ti", "Ti", "Ti", "Ti", "C", "C", "C", "C", "C", "Ti", "Ti", "Ti", "Ti", "Ti", "N", "C", "N", "N", "B", "B", "B", "B", "B", "B", "N", "N", "N", "N", "N", "N", "B", "B", "B", "B", "B", "B", "N", "N", "N", "N", "N", "N", "B", "B", "B", "B", "B", "B", "N", "N", "N", "N", "N", "N", "B", "B", "B", "B", "B", "B", "N", "N", "N", "N", "N", "N", "B", "B", "B", "B", "B", "B", "N", "N", "N", "N", "N", "N", "B", "B", "B", "B", "B", "B", "N", "N", "N", "N", "N", "N", "B", "B", "B", "B", "B", "B", "N", "N", "N", "N", "N", "N", "B", "B", "B", "B", "B", "B", "N", "N", "N", "N", "N", "N", "B", "B", "B", "B", "B", "B", "N", "N", "N", "N", "N", "Ti", "Ti", "Ti", "Ti", "Ti", "C", "C", "C", "C", "C", "Ti", "Ti", "Ti", "Ti", "Ti", "C", "C", "C", "C", "C", "Ti", "Ti", "Ti", "Ti", "Ti", "C", "C", "C", "C", "C", "Ti", "Ti", "Ti", "Ti", "Ti", "C", "C", "C", "C", "C"], "cartesian_positions_angstrom": [[-3.741, -7.636, -12.098], [-3.751, -1.512, -12.054], [-6.306, -6.091, -12.058], [-3.743, -4.562, -12.054], [-1.187, -3.038, -12.057], [-7.158, -7.622, -10.796], [-2.046, -1.516, -10.742], [-4.597, -6.08, -10.722], [-4.594, -3.026, -10.684], [-2.04, -4.577, -10.667], [-5.424, -7.633, -9.706], [-5.484, -1.47, -9.567], [-2.94, -6.152, -9.568], [-2.825, -3.094, -9.543], [-5.398, -4.467, -9.502], [-3.841, -7.655, -8.223], [-1.267, -2.78, -8.236], [-3.792, -4.892, -8.156], [-3.887, -0.017, -8.099], [-2.568, -0.002, -7.299], [-0.041, 0.004, -7.303], [-4.991, -5.052, -7.199], [-2.703, -5.054, -7.154], [-2.367, -2.588, -7.152], [-5.305, -2.581, -7.138], [-5.093, -6.359, -6.366], [-2.557, -1.287, -6.34], [-2.563, -6.359, -6.348], [-5.141, -1.281, -6.333], [-5.095, -3.822, -6.269], [-2.551, -3.829, -6.273], [-6.378, -6.372, -5.466], [-3.848, -1.277, -5.452], [-3.837, -6.382, -5.436], [-1.294, -1.266, -5.415], [-6.383, -3.842, -5.38], [-3.83, -3.815, -5.372], [-6.389, -7.653, -4.543], [-3.838, -7.651, -4.522], [-3.836, -5.113, -4.504], [-3.831, -2.535, -4.501], [-6.387, -5.116, -4.507], [-1.281, -2.55, -4.501], [-5.111, -5.116, -3.608], [-5.114, -2.55, -3.606], [-2.556, -5.115, -3.608], [-2.554, -2.551, -3.604], [-2.558, 0.001, -3.625], [-0.002, 0.001, -3.628], [-5.11, -3.832, -2.71], [-5.11, -1.278, -2.71], [-2.555, -3.832, -2.71], [-2.555, -1.278, -2.71], [-5.11, -6.387, -2.71], [-2.555, -6.387, -2.71], [-3.832, -6.387, -1.807], [-3.832, -3.832, -1.807], [-6.387, -6.387, -1.807], [-1.278, -3.832, -1.807], [-1.278, -1.278, -1.807], [-3.832, -1.278, -1.807], [-3.832, -5.11, -0.903], [-3.832, -2.555, -0.903], [-6.387, -5.11, -0.903], [-1.278, -2.555, -0.903], [-1.278, 0.0, -0.903], [-3.832, 0.0, -0.903], [0.0, 0.0, 0.0], [-2.555, -5.11, 0.0], [-2.555, 0.0, 0.0], [-5.11, -5.11, 0.0], [-5.11, -2.555, 0.0], [-2.555, -2.555, 0.0], [-2.555, -6.387, 0.903], [-2.555, -3.832, 0.903], [-5.11, -6.387, 0.903], [-5.11, -3.832, 0.903], [-5.11, -1.278, 0.903], [-2.555, -1.278, 0.903], [-3.832, -1.278, 1.807], [-6.387, -6.387, 1.807], [-1.278, -1.278, 1.807], [-3.832, -6.387, 1.807], [-3.832, -3.832, 1.807], [-1.278, -3.832, 1.807], [-3.832, 0.0, 2.71], [-6.387, -5.11, 2.71], [-1.278, 0.0, 2.71], [-3.832, -5.11, 2.71], [-3.832, -2.555, 2.71], [-1.278, -2.555, 2.71], [-2.555, -2.548, 3.612], [-2.554, -0.004, 3.61], [-5.11, -2.54, 3.6], [-0.0, -0.006, 3.606], [-2.555, -5.118, 3.603], [-5.11, -5.103, 3.602], [-2.55, -6.391, 4.517], [-5.115, -3.821, 4.504], [-5.103, -6.383, 4.517], [-2.552, -1.275, 4.526], [-2.562, -3.838, 4.519], [-5.106, -1.276, 4.524], [-6.387, -6.406, 5.405], [-3.849, -3.809, 5.402], [-3.822, -6.403, 5.406], [-6.383, -3.816, 5.401], [-3.824, -1.273, 5.431], [-1.277, -1.271, 5.428], [-3.833, -5.098, 6.329], [-6.391, -5.117, 6.33], [-3.817, 0.004, 6.336], [-3.821, -2.552, 6.333], [-1.268, -2.557, 6.326], [-1.268, 0.008, 6.334], [-5.114, -5.346, 7.135], [-2.559, -4.867, 7.137], [-5.104, -2.61, 7.148], [-2.546, -7.608, 7.148], [-2.53, -2.53, 7.342], [-2.53, -0.022, 7.346], [-5.072, -6.278, 8.177], [-2.514, -3.935, 8.177], [-2.515, -1.277, 8.207], [-5.102, -2.831, 8.502], [-2.55, -7.388, 8.502], [-0.882, -1.277, 9.678], [-3.486, -5.986, 9.709], [-6.037, -4.238, 9.702], [-3.49, -2.806, 9.728], [-6.048, -7.414, 9.726], [-6.86, -5.874, 10.806], [-4.303, -4.348, 10.804], [-4.282, -7.409, 10.855], [-1.728, -2.816, 10.853], [-4.292, -1.28, 10.866], [-5.145, -5.876, 12.168], [-2.588, -4.348, 12.164], [-2.588, -1.282, 12.17], [-2.59, -7.416, 12.183], [-5.142, -2.806, 12.181], [-3.435, -5.877, 13.381], [-5.986, -4.348, 13.378], [-3.428, -2.819, 13.386], [-0.872, -1.28, 13.386], [-5.984, -7.406, 13.384], [-4.27, -1.282, 14.654], [-4.274, -7.412, 14.652], [-6.828, -5.879, 14.65], [-4.272, -4.346, 14.649], [-1.719, -2.813, 14.652], [-2.564, -7.41, 15.901], [-5.119, -5.878, 15.905], [-2.562, -4.346, 15.905], [-5.118, -2.815, 15.907], [-2.563, -1.279, 15.904], [-3.403, -2.814, 17.143], [-0.849, -1.281, 17.141], [-5.956, -7.412, 17.138], [-3.405, -5.882, 17.142], [-5.958, -4.345, 17.14], [-4.252, -1.284, 18.425], [-4.256, -7.407, 18.409], [-6.806, -5.873, 18.424], [-4.248, -4.343, 18.438], [-1.695, -2.819, 18.436]]}}], "notes_on_the_results": {"notes": ["the search could add or remove atoms at the chemical potentials given, as if from a reservoir, and the interface energy includes what that gained; had the two crystals been their only source, with pure elements left over, the same cells would give 3.66 J/m², or less if those elements reacted in turn"]}, "run_times": ["structure search with the learned potential PET-MAD, 4 runs (143 to 225 atoms): 743 to 1,190 s each on 16 vCPUs (AMD EPYC, Intel Xeon).", "r²SCAN relaxation in our DFT code (166 atoms): 239 s on 16 vCPUs (AMD EPYC).", "r²SCAN single point in our DFT code (166 atoms): 312 s on 16 vCPUs (AMD EPYC)."]}